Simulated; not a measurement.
{"material": "amorphous SiO₂/largely crystalline HfO₂ with an oxide layer of 75% V and 25% La", "family": "dipole layers between amorphous silica and largely crystalline hafnia", "design": {"dopant": "La", "codopant": "V", "share": 75}, "added_cations_1e14_per_cm2": {"La": 1.81, "V": 5.44}, "method": "Learned potentials made this structure. NEP89 quenched the two films, and PET-MAD relaxed them, and then, with every mass set to 25 u, melted the middle of the stack at 5000 K, held it at 3200 K for 4.5 ps, cooled it to 1400 K in 9 ps and then to 100 K, and relaxed it. r²SCAN at 500 eV (PAW, Γ point, dipole correction) then relaxed it for up to 12 steps, towards 0.12 eV/Å. Atoms tagged 0 stayed where the potentials put them, and those tagged 2 moved as one body. The undoped stacks' and crystalline oxides' values were calculated beforehand in the DFT code, with the same PAW files. A threshold shift is the vacuum step of a blank, which is the same stack with a layer of HfO₂, less this stack's.", "check_against_measurements": "This method missed its check: for six elements, differences between mean shifts were 0.32 V off, where 0.25 was allowed and predicting no change gives 0.44. That supports a large change's direction, and not its size. The other quantities are unchecked. No measured shift was compared for V.", "limits": "There is no silicon channel, gate metal or fixed charge, and the layer was put at the interface by hand. The potentials have no explicit long-range electrostatics. PET-MAD's energies favour large dipoles more than r²SCAN's do, so it probably exaggerates differences between layers. The slab's free faces can set its gap. The melt's height is fixed by an assumed volume for each oxide, which the added thickness mostly repeats.", "note": "This is one small glass. Its step scatters from glass to glass by 0.6 to 1.2 V, depending on the layer, so only the mean of many is a prediction. A state's shares are as the DFT code divides it among the atoms, and another division would give other shares.", "zero_of_the_shifts": "The blank only adds HfO₂ to HfO₂, which should shift nothing, yet its vacuum step lies 0.26 ± 0.05 V from that of the stack with no layer, for an unknown cause. So the zero of these shifts is unsure by about that much, and those from the blank were mostly more negative than the measured ones.", "threshold_shift_of_all_cells_V": {"mean": -0.343, "standard_error": 0.073, "cells": 127, "mean_from_the_stack_with_no_layer": -0.077}, "r2SCAN": {"vacuum_step_hafnia_less_silica_eV": -0.876, "slab_gap_eV": 1.654, "highest_filled_state_shares": {"O": 0.95, "Si": 0.0, "Hf": 0.05, "La": 0.0, "V": 0.0}, "lowest_empty_state_shares": {"O": 0.24, "Si": 0.01, "Hf": 0.01, "La": 0.01, "V": 0.73}, "threshold_shift_V": 0.128, "largest_force_left_eV_per_angstrom": 0.109, "dopants": {"La": {"effective_coordination_number": 5.64, "oxygen_bond_angstrom": 2.445, "share_of_its_oxygens_on_Si": 0.25, "share_of_its_oxygens_on_Hf": 0.25}, "V": {"effective_coordination_number": 3.95, "oxygen_bond_angstrom": 1.725, "share_of_its_oxygens_on_Si": 0.17, "share_of_its_oxygens_on_Hf": 0.48}}, "Si_O_Si_bridges": 43, "oxygens_on_one_Si": 10, "O_O_bonds": 0}, "structure_from_the_learned_potentials": {"cell_angstrom": [10.5, 10.5, 30.0], "elements": "O Si Si O Si Si O O O O O O O O Si Si O Si O O Si O Si O O O O O O O O O Si Si Si Si O Si O O O O O O O O O Si Si Si O O Si O Si Si Si O O Si O Si O O O O O O O O Si O O O O Hf O Hf Hf O O Hf O O Hf O O O O O O O O O Hf O O O O Hf Hf O Hf Hf Hf O O Hf O Hf O O Hf Hf Hf O Hf O Hf Hf O Hf O O O O O O O O O O O O Hf O O Hf O O Hf Hf O O O O La O V O O O O V O O V O O O V O O O V O V La O O", "tags": "00111101010010011110101010000111100000111001111110000100010111100000100121211221211121122222111212121221122221222221121211111112212111122221121211111111111111111111111111", "positions_angstrom": [[3.792, 8.636, 7.81], [7.759, 6.128, 6.077], [9.764, 1.11, 9.558], [6.288, 0.444, 10.345], [10.403, 8.779, 9.048], [2.216, 7.267, 12.911], [2.529, 9.743, 5.88], [3.978, 5.258, 10.007], [0.84, 8.974, 7.684], [9.636, 7.348, 9.161], [9.82, 1.981, 8.212], [0.315, 0.647, 6.192], [0.836, 8.864, 10.366], [5.934, 2.507, 5.786], [5.158, 8.145, 8.551], [6.084, 0.255, 11.935], [7.182, 3.598, 14.576], [3.19, 1.121, 9.283], [5.1, 1.481, 12.395], [5.305, 6.587, 8.169], [1.488, 10.204, 11.018], [7.894, 6.068, 7.688], [4.083, 5.398, 11.627], [7.062, 10.428, 5.74], [6.503, 3.028, 9.813], [6.581, 5.103, 5.628], [7.075, 1.338, 7.938], [5.059, 8.904, 5.503], [7.426, 7.683, 5.668], [5.072, 8.398, 10.098], [3.068, 8.24, 11.911], [7.473, 0.28, 12.749], [7.964, 3.437, 10.428], [0.003, 4.905, 6.215], [1.467, 10.311, 6.965], [2.9, 5.617, 6.01], [6.392, 8.9, 7.808], [5.436, 4.038, 6.094], [2.681, 5.78, 12.395], [5.103, 6.629, 11.99], [9.437, 0.257, 14.574], [0.161, 3.307, 6.062], [8.515, 2.015, 5.889], [7.738, 3.809, 11.978], [1.378, 10.321, 12.6], [0.643, 0.99, 10.398], [3.263, 2.338, 10.451], [8.418, 3.549, 17.825], [6.102, 1.568, 9.18], [7.073, 1.446, 6.32], [10.377, 5.223, 7.814], [4.625, 1.343, 8.518], [3.629, 8.592, 6.174], [8.685, 4.756, 9.774], [6.535, 8.962, 6.169], [9.963, 1.967, 6.592], [4.356, 5.309, 8.433], [2.903, 2.371, 13.271], [9.2, 5.596, 5.494], [3.844, 2.496, 11.978], [2.974, 10.376, 10.311], [4.663, 8.161, 11.624], [9.37, 10.062, 9.158], [1.372, 5.433, 5.542], [4.016, 4.548, 5.422], [2.956, 5.472, 7.635], [5.168, 4.098, 7.709], [2.117, 0.875, 8.039], [3.72, 3.114, 16.759], [3.246, 7.139, 5.602], [9.157, 5.873, 8.667], [8.786, 2.034, 10.456], [4.273, 7.335, 24.577], [6.002, 6.541, 19.711], [0.775, 10.149, 24.533], [2.433, 10.242, 20.452], [6.03, 8.92, 18.641], [0.775, 3.529, 23.042], [4.275, 8.781, 23.055], [8.76, 7.183, 17.514], [6.027, 4.944, 22.561], [0.039, 5.805, 16.949], [5.536, 3.196, 18.955], [2.485, 8.93, 18.982], [4.274, 3.528, 23.045], [0.53, 5.362, 18.906], [4.278, 4.091, 20.963], [6.027, 10.194, 22.571], [0.774, 4.895, 24.518], [7.772, 10.148, 24.532], [7.777, 4.896, 24.518], [2.525, 4.943, 22.562], [7.535, 8.814, 20.866], [4.221, 0.894, 19.818], [4.157, 7.739, 18.821], [7.772, 2.091, 24.573], [9.324, 0.486, 17.407], [7.772, 7.336, 24.576], [8.436, 8.415, 13.575], [6.024, 6.191, 24.148], [0.801, 7.54, 19.534], [4.272, 2.089, 24.576], [0.775, 8.783, 23.058], [2.452, 4.612, 20.3], [6.11, 4.653, 20.316], [2.525, 2.414, 22.76], [9.525, 7.668, 22.766], [7.774, 8.782, 23.056], [9.523, 10.195, 22.576], [9.51, 4.61, 20.331], [6.024, 7.668, 22.765], [2.524, 10.195, 22.573], [9.524, 6.19, 24.148], [9.523, 0.947, 24.157], [2.524, 6.19, 24.148], [2.838, 3.065, 19.022], [9.554, 0.731, 19.341], [0.774, 2.091, 24.572], [6.031, 10.047, 20.388], [6.024, 0.944, 24.154], [9.636, 9.081, 19.003], [9.807, 8.962, 16.931], [4.372, 4.964, 15.181], [0.754, 3.789, 20.964], [9.337, 6.641, 20.257], [9.744, 2.917, 13.782], [7.765, 3.767, 21.011], [9.523, 2.416, 22.762], [4.278, 10.147, 24.529], [0.587, 7.356, 12.769], [4.275, 4.894, 24.518], [6.75, 0.748, 15.147], [7.881, 9.332, 16.09], [3.399, 10.409, 14.976], [7.062, 0.516, 17.234], [9.525, 4.943, 22.56], [6.022, 2.415, 22.761], [7.773, 3.53, 23.043], [2.525, 7.669, 22.765], [7.834, 4.79, 18.769], [7.807, 7.52, 19.256], [2.524, 0.946, 24.155], [7.407, 0.67, 19.344], [0.774, 7.335, 24.576], [0.819, 7.62, 17.547], [5.091, 1.105, 17.311], [5.119, 2.479, 14.98], [8.953, 5.667, 13.603], [4.277, 2.198, 18.545], [3.768, 8.452, 16.866], [4.013, 5.865, 17.814], [0.972, 8.858, 21.012], [2.591, 7.712, 14.429], [7.956, 10.153, 14.389], [4.577, 3.955, 12.142], [1.125, 9.696, 15.977], [2.742, 9.044, 15.644], [10.129, 7.313, 15.343], [4.329, 8.917, 20.807], [5.425, 9.34, 12.402], [8.45, 3.911, 13.572], [9.352, 4.241, 16.7], [7.419, 2.487, 17.157], [1.749, 5.117, 16.166], [3.443, 4.851, 16.525], [9.38, 2.821, 18.991], [9.619, 7.226, 13.744], [1.17, 1.208, 14.295], [0.939, 0.866, 19.862], [2.636, 6.579, 19.95]]}, "structure_after_r2SCAN": {"cell_angstrom": [10.5, 10.5, 30.0], "elements": "O Si Si O Si Si O O O O O O O O Si Si O Si O O Si O Si O O O O O O O O O Si Si Si Si O Si O O O O O O O O O Si Si Si O O Si O Si Si Si O O Si O Si O O O O O O O O Si O O O O Hf O Hf Hf O O Hf O O Hf O O O O O O O O O Hf O O O O Hf Hf O Hf Hf Hf O O Hf O Hf O O Hf Hf Hf O Hf O Hf Hf O Hf O O O O O O O O O O O O Hf O O Hf O O Hf Hf O O O O La O V O O O O V O O V O O O V O O O V O V La O O", "tags": "00111101010010011110101010000111100000111001111110000100010111100000100121211221211121122222111212121221122221222221121211111112212111122221121211111111111111111111111111", "positions_angstrom": [[3.792, 8.636, 7.81], [7.759, 6.128, 6.077], [9.766, 1.1, 9.553], [6.287, 0.416, 10.319], [10.402, 8.776, 9.041], [2.224, 7.222, 12.868], [2.529, 9.743, 5.88], [3.984, 5.243, 10.002], [0.84, 8.974, 7.684], [9.628, 7.351, 9.152], [9.82, 1.981, 8.212], [0.315, 0.647, 6.192], [0.844, 8.851, 10.348], [5.934, 2.507, 5.786], [5.158, 8.145, 8.551], [6.093, 0.227, 11.912], [7.256, 3.504, 14.559], [3.192, 1.114, 9.279], [5.114, 1.455, 12.372], [5.305, 6.587, 8.169], [1.495, 10.189, 10.999], [7.894, 6.068, 7.688], [4.107, 5.373, 11.622], [7.062, 10.428, 5.74], [6.504, 3.017, 9.815], [6.581, 5.103, 5.628], [7.075, 1.338, 7.938], [5.059, 8.904, 5.503], [7.426, 7.683, 5.668], [5.08, 8.388, 10.096], [3.074, 8.204, 11.877], [7.497, 0.252, 12.696], [7.971, 3.426, 10.415], [0.003, 4.905, 6.215], [1.467, 10.311, 6.965], [2.9, 5.617, 6.01], [6.392, 8.9, 7.808], [5.436, 4.038, 6.094], [2.699, 5.735, 12.378], [5.12, 6.606, 11.985], [9.448, 0.25, 14.525], [0.161, 3.307, 6.062], [8.515, 2.015, 5.889], [7.76, 3.793, 11.97], [1.388, 10.29, 12.579], [0.647, 0.973, 10.384], [3.256, 2.323, 10.448], [8.427, 3.445, 17.754], [6.101, 1.561, 9.179], [7.073, 1.446, 6.32], [10.377, 5.223, 7.814], [4.625, 1.343, 8.518], [3.629, 8.592, 6.174], [8.678, 4.75, 9.763], [6.535, 8.962, 6.169], [9.963, 1.967, 6.592], [4.356, 5.309, 8.433], [2.927, 2.357, 13.259], [9.2, 5.596, 5.494], [3.862, 2.478, 11.965], [2.983, 10.363, 10.3], [4.674, 8.134, 11.618], [9.367, 10.056, 9.15], [1.372, 5.433, 5.542], [4.016, 4.548, 5.422], [2.956, 5.472, 7.635], [5.168, 4.098, 7.709], [2.117, 0.875, 8.039], [3.748, 3.08, 16.688], [3.246, 7.139, 5.602], [9.157, 5.873, 8.667], [8.788, 2.022, 10.449], [4.298, 7.21, 24.495], [6.014, 6.432, 19.622], [0.8, 10.024, 24.45], [2.448, 10.128, 20.376], [6.064, 8.841, 18.549], [0.8, 3.404, 22.96], [4.3, 8.656, 22.973], [8.802, 7.086, 17.432], [6.052, 4.819, 22.479], [0.057, 5.717, 16.873], [5.555, 3.082, 18.892], [2.509, 8.824, 18.906], [4.299, 3.403, 22.963], [0.54, 5.271, 18.818], [4.303, 3.968, 20.882], [6.052, 10.069, 22.489], [0.799, 4.77, 24.435], [7.797, 10.024, 24.45], [7.802, 4.771, 24.436], [2.55, 4.818, 22.48], [7.555, 8.692, 20.781], [4.244, 0.79, 19.756], [4.183, 7.652, 18.736], [7.797, 1.966, 24.491], [9.322, 0.383, 17.356], [7.797, 7.211, 24.494], [8.485, 8.392, 13.48], [6.048, 6.066, 24.065], [0.827, 7.43, 19.448], [4.297, 1.964, 24.494], [0.8, 8.658, 22.976], [2.478, 4.496, 20.23], [6.135, 4.548, 20.248], [2.55, 2.289, 22.678], [9.55, 7.543, 22.684], [7.799, 8.657, 22.974], [9.548, 10.07, 22.494], [9.532, 4.498, 20.257], [6.048, 7.543, 22.682], [2.549, 10.07, 22.491], [9.548, 6.064, 24.066], [9.548, 0.822, 24.074], [2.549, 6.066, 24.065], [2.848, 2.97, 18.933], [9.562, 0.619, 19.287], [0.799, 1.966, 24.49], [6.06, 9.932, 20.326], [6.049, 0.818, 24.072], [9.658, 8.976, 18.937], [9.836, 8.878, 16.866], [4.393, 4.893, 15.038], [0.777, 3.684, 20.877], [9.339, 6.523, 20.17], [9.822, 2.9, 13.716], [7.785, 3.65, 20.927], [9.548, 2.291, 22.68], [4.303, 10.022, 24.447], [0.599, 7.299, 12.695], [4.3, 4.77, 24.436], [6.754, 0.652, 15.098], [7.92, 9.238, 15.999], [3.399, 10.384, 14.901], [7.067, 0.399, 17.18], [9.55, 4.818, 22.478], [6.047, 2.29, 22.679], [7.798, 3.405, 22.961], [2.55, 7.544, 22.683], [7.828, 4.681, 18.692], [7.829, 7.406, 19.165], [2.549, 0.821, 24.073], [7.419, 0.57, 19.289], [0.799, 7.21, 24.494], [0.846, 7.53, 17.468], [5.093, 1.025, 17.228], [5.16, 2.418, 14.948], [8.961, 5.625, 13.581], [4.292, 2.092, 18.488], [3.79, 8.434, 16.79], [4.047, 5.825, 17.654], [1.009, 8.732, 20.931], [2.587, 7.668, 14.387], [7.988, 10.099, 14.331], [4.608, 3.927, 12.112], [1.14, 9.651, 15.929], [2.759, 9.015, 15.578], [10.161, 7.269, 15.271], [4.357, 8.803, 20.717], [5.431, 9.319, 12.394], [8.499, 3.868, 13.548], [9.369, 4.15, 16.641], [7.42, 2.378, 17.103], [1.766, 5.055, 16.051], [3.469, 4.798, 16.387], [9.39, 2.712, 18.916], [9.64, 7.184, 13.68], [1.197, 1.19, 14.262], [0.956, 0.746, 19.779], [2.677, 6.452, 19.839]]}, "run_times": ["melt and quench of 2 cells with the learned potential PET-MAD, 64 runs (170 atoms): 3,049 to 9,246 s each on 4 vCPUs (AMD EPYC).", "r²SCAN relaxation, 128 runs (170 atoms): 120 to 1,245 s each on 16 vCPUs (AMD EPYC, Intel Xeon).", "HSE06 single point, 4 runs (170 atoms): 857 to 1,393 s each on 16 vCPUs (AMD EPYC, Intel Xeon)."]}